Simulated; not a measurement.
{"formula": "Lu2SiO5", "space_group": "P2_1/c", "property": "point defect", "of": {"defect": "P on Si's site"}, "method": {"name": "HSE06 supercell at one k-point, with the atoms held where r²SCAN left them after a search in PBEsol, and corrected for its size", "program": "VASP 6.6.1, with our DFT code for the band gap and the permittivities, and pydefect 0.10.1 for the correction"}, "notes": ["Charges from +1 to −1 were calculated, in a supercell of 128 atoms whose images lie 12.1 Å apart. There, at one mean-value k-point, away from Γ, VASP relaxed twelve defect structures with PBEsol, and then, with r²SCAN, the best at each charge that the defect held. A relaxation stops, often at its first step in the second functional, once it is predicted to gain under 4 meV more in the first or 8 meV in the second, and that gain is counted. One that runs out of steps may have up to 50 meV left. The size correction (after Kumagai and Oba) uses a static permittivity of 10.6 to 12.7 by axis.", "Only the nearest neighbours are listed, so longer bonds may be left out.", "The remaining notes are on the crystal's structure and ground state.", "A real form can lie above another if it is made at high pressure or temperature. DFT can also misrank two forms, as r²SCAN puts rutile above anatase, and hcp Co above bcc.", "The gap in r²SCAN is typically 20 to 30% too narrow, by our tests."], "caution": "Some of these results are doubtful; see the notes after them.", "structure": {"cell": {"a": 9.044, "b": 6.636, "c": 6.609, "beta": 101.55}, "sites": [["Lu", "4e", 0.0328, 0.1187, 0.2296], ["Lu", "4e", 0.3557, 0.141, 0.0082], ["Si", "4e", 0.2978, 0.5966, 0.0002], ["O", "4e", 0.1081, 0.1216, 0.925], ["O", "4e", 0.1152, 0.6455, 0.9769], ["O", "4e", 0.2884, 0.0599, 0.3023], ["O", "4e", 0.3565, 0.0632, 0.6842], ["O", "4e", 0.3993, 0.704, 0.5031]], "relaxed_in": "r²SCAN", "starting_structure": "a measured one from the Crystallography Open Database"}, "values": {"host_band_gap_eV": 6.35, "stable_charges": [1, -1], "transition_levels": [{"charges": "+1/-1", "above_valence_band_eV": 5.08, "below_conduction_band_eV": 1.27}]}, "ground_state": {"method": "r²SCAN", "program": "our DFT code", "energy_above_hull_meV_per_atom": 19, "magnetic_order": "none"}, "notes_on_the_results": {"notes": ["VASP then ran HSE06 on four of the defect's structures and on the perfect cell, with the atoms held. Those are the states that were stable in r²SCAN or might become so, and the hybrid hasn't tested any other charge. The valence-band top is the perfect cell's highest level, moved by r²SCAN's step from its k-point to the true top, and the gap of 6.3 eV is HSE06's by our DFT code.", "As the Fermi level rises through the gap, the defect's charge goes from +1 to −1. (+1/−1) lies 5.08 eV above the valence-band top and 1.27 eV below the conduction-band bottom. It takes more than one electron at once (negative U), and there the charge 0 lies 1.20 eV higher.", "Counting from the valence-band top, the study from r²SCAN's energies, in the same gap, has (+1/−1) at 4.97 eV.", "At a charge of +1, it has 4 O at 1.51 to 1.56 Å, where Si had 4 O at 1.61 to 1.66 Å. At a charge of −1, it has 3 O at 1.59 to 1.62 Å, where Si had 4 O at 1.61 to 1.66 Å (of which 1 O is now 2.94 Å away), and lies 1.0 Å off the site.", "HSE06 often makes so wide a gap too narrow, by a few tenths of an eV or, in the widest, by over 2 eV, so levels may lie further from one edge or both than is given, and one just inside the true gap may be missed.", "The remaining notes are on the crystal's structure and ground state.", "The crystal lies 19 meV per atom above another structure of this formula, a measured one (COD 2300211) in space group C2/c."], "on_the_method": {"known_error": "Twenty donors' levels were 0.13 eV from measured ones on average, but the eight deeper than 0.1 eV were 0.3 off and the worst 1.2."}}, "run_times": {"this_property": ["Our DFT code, r²SCAN single point (32 atoms, 24 k-points): 24 s on 4 vCPUs (AMD EPYC).", "Our DFT code, HSE06 single point with band energies (32 atoms, 18 k-points, bands at 2 k-points): 2.9 min on 16 vCPUs (AMD EPYC).", "Our DFT code, r²SCAN single point with band energies (32 atoms, 54 k-points, bands at 4 k-points): 13 s on 16 vCPUs (AMD EPYC).", "Our DFT code, r²SCAN DFPT Γ-point phonons, permittivity and Born charges with their ground state (32 atoms, 24 k-points, further k-points of its own for the field's response): 2.2 min on 16 vCPUs (AMD EPYC).", "pydefect, finite-size charge corrections, 19 runs: 2 to 6 s each on 4 vCPUs, summing to 57 s.", "Its runs, timed or not, include those on the perfect crystal, and the semilocal search for the defect's structures."]}}